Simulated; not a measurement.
{"formula": "HgCd2S3", "space_group": "Cmc2_1", "property": "surface energy and band edges", "of": {"face": "(0 1 0)", "termination": "HgCd2S3, with HgCd2S3 at 1.20 Å beneath it as cut"}, "method": {"name": "r²SCAN+rVV10 on a slab, with HSE06 for the band edges that are marked so", "program": "dft", "known_error": "In our tests on ten faces, ionisation energies were on average 0.4 eV off in HSE06 and 0.8 in r²SCAN, and up to 1.1 and 1.7 too low (MgO), and seven faces' affinities 0.3 and 0.4 eV off on average, and up to 0.9 and 1.2; the surface energy is untested."}, "notes": ["The band edges are the crystal's own, and leave out the face's states in the gap.", "The cut breaks 4.7 Cd–S (2.53 Å) and 2.4 Hg–S (2.55 Å) bonds per nm², for the two new faces together.", "The slab is bare and stoichiometric. A learned potential (PET-OMat) chose its cut and starting positions, from which r²SCAN+rVV10 relaxed it, with its middle held. A reconstruction may have been missed.", "The values leave out spin–orbit coupling.", "The remaining notes are on the crystal's structure and ground state.", "Without spin–orbit coupling, a narrow gap in r²SCAN+rVV10 of a compound of Sb, Te, Hg or Tl can be too wide as well as too narrow."], "caution": "Some of these results are doubtful; see the notes after them.", "structure": {"cell": {"a": 12.447, "b": 7.189, "c": 6.767}, "sites": [["Hg", "4a", 0, 0.1678, 0], ["Cd", "8b", 0.1669, 0.3331, 0.4997], ["S", "4a", 0, 0.1683, 0.6216], ["S", "8b", 0.1679, 0.3351, 0.125]], "relaxed_in": "r²SCAN+rVV10", "starting_structure": "a calculated one from the Alexandria database", "slab": {"atoms": 60, "thickness_A": 18.0, "surface_cell": {"a": 6.77, "b": 12.45, "gamma": 90.0}}}, "values": {"surface_energy_J_per_m2": 0.46, "ionisation_energy_eV": 6.17, "electron_affinity_eV": 5.19, "ionisation_energy_hse06_eV": 6.52, "electron_affinity_hse06_eV": 4.91, "gap_at_face_eV": 0.86, "filled_surface_states_above_valence_top_eV": 0.12, "tensile_surface_stress_averaged_over_directions_N_per_m": 0.0, "outer_atoms_move_out_from_slab_middle_A": {"S": 0.18, "Hg": -0.59, "Cd": -0.6}}, "ground_state": {"method": "r²SCAN+rVV10", "program": "dft", "energy_above_hull_meV_per_atom": 17, "magnetic_order": "none"}, "notes_on_the_results": {"notes": ["The surface stress isn't converged with thickness: a thinner slab gives 0.2 N/m."]}, "run_times": {"this_property": ["The learned potential PET-OMat, first guess at the structure, which DFT may not use (12 atoms): 8 s on 4 vCPUs (Intel Xeon).", "The learned potential PET-OMat, screening and relaxations of candidate slabs, 3 runs (at most 128 atoms): from 38 s (1 face) to 4.0 min (12 faces) on 16 vCPUs, summing to 5.4 min.", "r²SCAN+rVV10 relaxation in a fixed cell, 8 runs (cell with vacuum): from 22 s (24 atoms, 16 k-points, 6 steps) to 2.6 min (36 atoms, 16 k-points, 5 steps) on 16 vCPUs, summing to 9.3 min.", "r²SCAN+rVV10 single point, 10 runs (cell with vacuum): from 26 s (24 atoms, 20 k-points) to 89 s (60 atoms, 15 k-points) on 16 vCPUs (Intel Xeon), summing to 7.9 min.", "r²SCAN+rVV10 single point, 6 runs: from 31 s (24 atoms, 9 k-points, cell with vacuum) to 46 s (12 atoms, 120 k-points) on 4 vCPUs (Intel Xeon), summing to 3.7 min.", "r²SCAN+rVV10 single point with band energies, 4 runs (cell with vacuum): from 32 s (36 atoms, 20 k-points, bands at 16 k-points) to 2.7 min (60 atoms, 15 k-points, bands at 14 k-points) on 16 vCPUs, summing to 6.4 min.", "r²SCAN+rVV10 single point with band energies (12 atoms, 64 k-points, bands at 1 k-point): 20 s on 4 vCPUs (Intel Xeon).", "HSE06 single point (12 atoms, 64 k-points): 29 s on 16 vCPUs (AMD EPYC).", "HSE06 single point, 4 runs (cell with vacuum): from 39 s (24 atoms, 9 k-points) to 4.1 min (36 atoms, 6 k-points) on 16 vCPUs, summing to 8.7 min.", "Together these used 10 vCPU-hours.", "These runs were for 4 cuts of its faces together."]}}